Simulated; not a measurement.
{"property": "formation energy and charge levels of a defect in a 2D semiconductor or insulator", "host": "monolayer MoTe₂ (2H)", "formula": "MoTe2", "defect": "Fe on a site of Mo beside O on a site of Te", "symbol": "Fe_Mo–O_Te", "series": ["Atoms on a site of Mo, beside O on a site of Te, in monolayer MoTe₂, with what is put in changing", "Monolayers with Fe on the site of a cation beside O on the site of an anion, with the host changing"], "method": "Plane-wave PAW DFT in our DFT code, on a free-standing monolayer that repeats only in its plane, with no symmetry and no vibrations. r²SCAN+rVV10 made 112 rough relaxations in a cell of 36 sites at one k-point, from different sites, remade bonds, random moves and net spins, and from the lowest neutral shapes among 120 relaxations in a learned potential. The search had no starts from the learned potential PET-MAD. In 3,051 other cases its starts gave a neutral form over 0.1 eV (4% of a typical gap) below the other first starts' in 1.0%, and such a form of another defect in 2.4%. That test covered only neutral states. r²SCAN+rVV10 relaxed the lowest few at each charge in the main cell of 108 sites at Γ, and HSE06, which has no dispersion here, relaxed the lowest few of those, and each charge's shape at the next. r²SCAN+rVV10 also tried HSE06's lowest. rev-vdW-DF2 relaxed only r²SCAN+rVV10's lowest, or failing that HSE06's. Each of these three functionals has its own lattice, which is held. Forces were brought under 0.025 eV/Å. The charges from −2 to +2 were tried. The screened hybrid is a single point on HSE06's structure. It is r²SCAN with a share of exact exchange that follows the sheet's calculated screening, from 5% at short range to 100% at long range. Spin–orbit coupling is only in the values that name it, which are single points with any moment along the normal. Each listed charge's lowest state in the main cell was tested by our DFT code's search for lower electronic states. A charged cell is corrected to a lone defect by our own form of the dielectric-slab correction (after Komsa and others, Phys. Rev. X 4, 031044), with r²SCAN+rVV10's static polarisabilities and the far atoms' potentials. The large cell has 243 sites.", "lab_check_and_known_error": "This kind missed its lab check for levels, sites and ionisation energies, and passed it for the type of doping. The levels were measured by tunnelling in Mo and W dichalcogenides on substrates, while these sheets are free, and are themselves uncertain by 0.1 to 0.35 eV. With spin–orbit shifts added, HSE06's one-electron levels missed 21 measured depths by 0.30 eV on average (14% of the gap, against a mark of 10%), mostly by being shallower, and ordered 87% of clearly different pairs rightly. Its charge transition levels missed 12 by 0.29 eV (15%), the screened hybrid's by 0.27 (14%), and both ordered only 55% rightly. HSE06 had the measured type of doping in 24 of 26 cases, and the site, shape or spin in 10 of 14, some of them measured on thicker crystals, and two hosts' ionisation energies missed by 3% on average. Before doubtful measurements were set aside those were 25 of 29, 10 of 15 and, for three hosts, 6%. No formation energy was checked against a measurement. In r²SCAN+rVV10, and mostly in Mo and W dichalcogenides, a cell about twice as large moved formation energies and levels by 0.02 eV on average (under 1% of the mean energy or gap), though a shallow carrier's can move by 0.2. In that functional VASP repeated 49 formation energies to 0.02 eV on average (0.7% of their mean size), and 99 levels to under 0.01 eV (0.3% of the gap). In 59 cases from across this kind, a search with three times the starts found an HSE06 state that was over 0.1 eV lower (4% of a typical gap) at 10 of 195 charges, by up to 0.85 eV, though at none in a Mo or W dichalcogenide.", "definitions": "A defect counts as named while its guests stay near their sites and no other atom leaves its own by most of a bond. Other defects of the same atoms, such as swaps, weren't searched in full. Charge transition levels are thermodynamic, between the lowest shapes and spins found at each charge, and include the weakly screened energy of charging a sheet in vacuum. Of the band gaps, only the screened hybrid's and G₀W₀'s have that energy too, so a level just beyond another method's edge (a negative depth) can be inside a free sheet's gap. The screened hybrid's depths can be a few tenths of an eV too large, as its gap is mostly wider than G₀W₀'s and lacks spin–orbit coupling. A substrate or a dielectric would narrow the gap, and make donors and acceptors shallower. A carrier spreads over the cell if its mean weight on the outer half of the atoms is over 60% of that on all. A charge that is only such a carrier isn't counted, and a method that doesn't hold a charge has no value for its levels. A defect that is positive at mid-gap acts as a donor, and one that is negative as an acceptor, while a neutral one may still be a deep trap. There two charges are given where a level lies within 0.1 eV, and a neutral defect's spread carrier counts as given up. The screening length is 2π times the in-plane polarisability. One-electron levels are Kohn–Sham eigenvalues above that method's valence band, aligned by the far atoms with no charge correction. They're among the ten bands on either side of the last filled one, less those that spread over the cell. Without spin or spin–orbit coupling each holds two electrons. HSE06's solid reservoirs have r²SCAN+rVV10's cells, which are scaled to its own minimum unless they hold layers, chains or molecules. In a limit that is rich in one of the host's elements, the monolayer sets the other's, and no further compound is considered. A method in which the monolayer is unstable against its elements has no such limits. Heights count from the bent sheet, and nearest atoms are in Å from the defect's middle, with z along the normal. Moments are Hirshfeld's. A small v is a vacancy.", "notes": ["The functionals differ over magnetic metals, and HSE06 suits them least, so formation energies from metallic Fe are less sure, though the levels don't rest on that. In HSE06, r²SCAN+rVV10 and rev-vdW-DF2 that metal has 2.9, 2.6 and 2.1 μB, and a cohesion of 3.3, 4.9 and 5.0 eV an atom.", "Fe_Mo–O_Te(+1) has opposed moments in HSE06, which favours them, so it may be a broken-symmetry stand-in for the true spin state. Its largest moment is 3.4 μB there, and 2.4 in r²SCAN+rVV10.", "Fe_Mo–O_Te(+1) ended with other moments in rev-vdW-DF2 than it started with.", "Fe_Mo–O_Te(0) has opposed moments in HSE06, which favours them, so it may be a broken-symmetry stand-in for the true spin state. Its largest moment is 3.3 μB there, and 3.0 in r²SCAN+rVV10.", "Fe_Mo–O_Te(0) ended with other moments in rev-vdW-DF2 than it started with.", "Fe_Mo–O_Te(-1) has another spin within 0.05 eV in HSE06, so its spin is undecided.", "Fe_Mo–O_Te(-1) has opposed moments in HSE06, which favours them, so it may be a broken-symmetry stand-in for the true spin state. Its largest moment is 3.4 μB there, and 3.0 in r²SCAN+rVV10.", "Fe_Mo–O_Te(-2) has another spin within 0.05 eV in HSE06, so its spin is undecided.", "Fe_Mo–O_Te(-2) has opposed moments in HSE06, which favours them, so it may be a broken-symmetry stand-in for the true spin state. Its largest moment is 3.5 μB there, and 3.2 in r²SCAN+rVV10.", "In r²SCAN+rVV10 the level to the charge +2 lies well inside the valence band, and isn't listed."], "host_values": {"lattice_constants_Å": {"HSE06": [3.512], "r²SCAN+rVV10": [3.54], "rev-vdW-DF2": [3.538]}, "bonds_in_HSE06_Å": {"Mo–Te": [2.7]}, "band_gap_eV": {"HSE06": 1.57, "screened hybrid": 1.9, "r²SCAN+rVV10": 1.17, "rev-vdW-DF2": 1.11, "r²SCAN+rVV10 with spin–orbit coupling": 1.04, "G₀W₀ from r²SCAN, on HSE06's structure": 1.67}, "valence_band_from_the_vacuum_eV": {"HSE06": -5.22, "screened hybrid": -5.4, "r²SCAN+rVV10": -5.08, "rev-vdW-DF2": -5.08, "r²SCAN+rVV10 with spin–orbit coupling": -4.95}, "static_screening_length_in_r²SCAN+rVV10_Å": 67.6, "carriers_trapped_by_the_perfect_sheet": {"about": "In the same cells and methods, the sheet with no defect was searched for a pair of holes or of electrons that traps itself, from joined atoms and broken bonds, and in HSE06 for a single carrier, from a few distortions. A positive depth means that they are lower trapped than in the band, and a negative one that the state is metastable. No barrier to trapping was calculated, and none of this was checked against a measurement.", "states": [{"carriers": "an electron", "structure_in_HSE06": "No bond is made or broken. The largest moment is 0.78 μB, on Mo.", "transition": "(0/-1)", "below_the_conduction_band_eV": {"HSE06": -0.06, "screened hybrid": 0.02}}, {"carriers": "two electrons", "structure_in_HSE06": "No bond is made or broken. The largest moment is 0.80 μB, on Mo.", "transition": "(0/-2)", "below_the_conduction_band_eV": {"HSE06": -0.33, "screened hybrid": -0.24}}]}, "formation_energy_eV_per_formula_unit": {"HSE06": -1.0, "r²SCAN+rVV10": -0.66, "rev-vdW-DF2": -0.53}}, "formation_energy_when_neutral_eV": {"from bcc Fe, O₂ gas, bcc Mo and solid Te (P3_121)": {"HSE06": 0.45, "r²SCAN+rVV10": 0.12, "rev-vdW-DF2": -0.22, "r²SCAN+rVV10 in the large cell": 0.1}, "on the two limits": "They are lower bounds, since a guest's own compounds with the host's elements may form first, which can raise them by several eV.", "Mo-rich, with Fe from bcc Fe and O from O₂ gas": {"HSE06": -0.05, "r²SCAN+rVV10": -0.21, "rev-vdW-DF2": -0.49}, "Te-rich, with Fe from bcc Fe and O from O₂ gas": {"HSE06": -0.55, "r²SCAN+rVV10": -0.54, "rev-vdW-DF2": -0.76}}, "energy_to_part_it_into_its_two_neutral_defects_eV": {"HSE06": 0.33, "r²SCAN+rVV10": -0.04, "rev-vdW-DF2": -0.21}, "charge_with_the_Fermi_level_at_mid_gap": {"HSE06": "0", "screened hybrid": "0", "r²SCAN+rVV10": "0", "rev-vdW-DF2": "0"}, "charges_stable_within_the_gap": {"HSE06": [1, 0, -1], "screened hybrid": [1, 0, -1]}, "charge_transition_levels": [{"transition": "(+1/0)", "from_the_vacuum_eV": {"HSE06": -5.03, "screened hybrid": -5.0, "r²SCAN+rVV10": -5.05, "rev-vdW-DF2": -4.88, "r²SCAN+rVV10 with spin–orbit coupling": -5.04, "r²SCAN+rVV10 in the large cell": -5.05}, "above_the_valence_band_eV": {"HSE06": 0.19, "screened hybrid": 0.4, "r²SCAN+rVV10": 0.02, "rev-vdW-DF2": 0.2, "r²SCAN+rVV10 with spin–orbit coupling": -0.09, "r²SCAN+rVV10 in the large cell": 0.03}, "below_the_conduction_band_eV": {"HSE06": 1.38, "screened hybrid": 1.51, "r²SCAN+rVV10": 1.15, "rev-vdW-DF2": 0.91, "r²SCAN+rVV10 with spin–orbit coupling": 1.13, "r²SCAN+rVV10 in the large cell": 1.15}}, {"transition": "(0/-1)", "from_the_vacuum_eV": {"HSE06": -4.28, "screened hybrid": -4.22, "r²SCAN+rVV10": -4.27, "rev-vdW-DF2": -4.09, "r²SCAN+rVV10 with spin–orbit coupling": -4.25, "r²SCAN+rVV10 in the large cell": -4.26}, "above_the_valence_band_eV": {"HSE06": 0.94, "screened hybrid": 1.18, "r²SCAN+rVV10": 0.8, "rev-vdW-DF2": 0.99, "r²SCAN+rVV10 with spin–orbit coupling": 0.7, "r²SCAN+rVV10 in the large cell": 0.81}, "below_the_conduction_band_eV": {"HSE06": 0.63, "screened hybrid": 0.72, "r²SCAN+rVV10": 0.37, "rev-vdW-DF2": 0.12, "r²SCAN+rVV10 with spin–orbit coupling": 0.34, "r²SCAN+rVV10 in the large cell": 0.36}}, {"transition": "(-1/-2)", "from_the_vacuum_eV": {"HSE06": -3.53, "screened hybrid": -3.45, "r²SCAN+rVV10": -3.51, "rev-vdW-DF2": -3.48, "r²SCAN+rVV10 with spin–orbit coupling": -3.49, "r²SCAN+rVV10 in the large cell": -3.53}, "above_the_valence_band_eV": {"HSE06": 1.69, "screened hybrid": 1.95, "r²SCAN+rVV10": 1.57, "rev-vdW-DF2": 1.6, "r²SCAN+rVV10 with spin–orbit coupling": 1.45, "r²SCAN+rVV10 in the large cell": 1.55}, "below_the_conduction_band_eV": {"HSE06": -0.12, "screened hybrid": -0.05, "r²SCAN+rVV10": -0.39, "rev-vdW-DF2": -0.49, "r²SCAN+rVV10 with spin–orbit coupling": -0.42, "r²SCAN+rVV10 in the large cell": -0.37}, "notes_on_the_results": {"caution": ["In HSE06 and the screened hybrid the perfect sheet's own level for trapped electrons is deeper than this one or within 0.2 eV of it, so in this step the defect holds them little better, if at all."]}}], "agreement_of_the_methods": "HSE06, r²SCAN+rVV10 and rev-vdW-DF2 disagree on the sign of the formation energy from the elements, and span 0.67 eV, or 149% of the largest. HSE06, screened hybrid, r²SCAN+rVV10 and rev-vdW-DF2 agree on its charge at mid-gap. From the vacuum, the 4 functionals' (+1/0) levels span 0.17 eV, or 11% of HSE06's gap. From the vacuum, the 4 functionals' (0/-1) levels span 0.19 eV, or 12% of HSE06's gap. From the vacuum, the 4 functionals' (-1/-2) levels span 0.08 eV, or 5% of HSE06's gap.", "states": [{"charge": 1, "method": "HSE06", "net_spin_μB": 1, "structure": "One Fe lies 0.36 Å sideways from a site of Mo, with 1 O at 1.99 Å, 5 Te at 2.72 (×2), 2.75 (×2) and 2.83 Å and 2 Mo at 3.12 Å. One O lies 0.94 Å inwards and 0.14 Å sideways from a site of Te, with 1 Fe at 1.99 Å and 2 Mo at 2.02 Å. The two sites are 2.71 Å apart. Of the host's atoms, these have drawn together: Mo–Mo from 3.51 to 3.13 Å. The Fe and the O are 1.99 Å apart.", "largest_moments_μB": ["Fe 3.35", "Mo -0.50", "Mo -0.50", "Mo -0.46", "Mo -0.45", "Mo -0.43", "Mo -0.43"], "Bader_charges_e": ["Fe +0.88", "O -1.16"], "one_electron_levels_in_the_gap_eV": {"HSE06": ["0.78: up, empty, 68% on Mo, 29% on Te", "0.91: up, empty, 79% on Te, 13% on Mo, 8% on Fe", "1.07 (×2): up, empty, 65% on Mo, 29% on Te", "1.19: down, empty, 74% on Mo, 24% on Te", "1.50 (×2): down, empty, 60% on Mo, 29% on Te, 11% on Fe"], "r²SCAN+rVV10 with spin–orbit coupling": ["0.32: empty", "0.41: empty", "0.59: empty", "0.67: empty", "0.74: empty", "0.89: empty", "0.96: empty", "1.02: empty"]}, "charge_correction_eV": 0.63, "nearest_atoms": ["Fe 0.00 -0.90 -0.10", "O 0.00 0.90 0.74", "Mo -1.56 1.79 -0.18", "Mo 1.57 1.79 -0.18", "Te 1.65 -2.23 1.65", "Te -1.65 -2.23 1.65", "Te 1.68 -2.29 -1.73", "Te -1.68 -2.29 -1.73", "Te 0.00 0.92 -2.26", "Te 3.35 0.81 1.68", "Te -3.34 0.81 1.68", "Te -1.70 3.75 1.69", "Te 1.70 3.75 1.69", "Mo 3.53 -1.25 -0.05", "Mo -3.53 -1.25 -0.05", "Mo 1.78 -4.42 -0.01", "Mo -1.77 -4.42 -0.01", "Mo 0.00 4.84 -0.10"]}, {"charge": 0, "method": "HSE06", "net_spin_μB": 2, "structure": "One Fe lies 0.41 Å sideways from a site of Mo, with 1 O at 1.99 Å, 5 Te at 2.71 (×2), 2.75 (×2) and 2.83 Å and 2 Mo at 3.09 Å. One O lies 0.94 Å inwards and 0.18 Å sideways from a site of Te, with 1 Fe at 1.99 Å and 2 Mo at 2.01 Å. The two sites are 2.70 Å apart. Of the host's atoms, these have drawn together: Mo–Mo from 3.51 to 3.13 Å. The Fe and the O are 1.99 Å apart.", "largest_moments_μB": ["Fe 3.34", "Mo -0.50", "Mo -0.50", "Mo -0.44", "Mo -0.44", "Mo 0.20", "Te 0.14"], "Bader_charges_e": ["Fe +0.87", "O -1.16"], "one_electron_levels_in_the_gap_eV": {"HSE06": ["0.14: up, filled, 61% on Mo, 37% on Te", "1.06 (×2): up, empty, 52% on Te, 41% on Mo, 5% on Fe", "1.20: up, empty, 58% on Mo, 37% on Te", "0.12: down, filled, 70% on Mo, 27% on Te", "1.35: down, empty, 76% on Mo, 22% on Te"], "r²SCAN+rVV10 with spin–orbit coupling": ["0.11: filled", "0.54: empty", "0.70: empty", "0.77: empty"]}, "nearest_atoms": ["Fe 0.00 -0.90 -0.12", "O 0.00 0.90 0.74", "Mo -1.57 1.77 -0.18", "Mo 1.57 1.77 -0.18", "Te 1.61 -2.27 1.64", "Te -1.61 -2.27 1.64", "Te 1.64 -2.33 -1.73", "Te -1.64 -2.33 -1.73", "Te 0.00 0.93 -2.28", "Te 3.33 0.76 1.67", "Te -3.33 0.76 1.67", "Te -1.70 3.72 1.69", "Te 1.70 3.72 1.69", "Mo 3.50 -1.31 -0.06", "Mo -3.50 -1.31 -0.06", "Mo 1.70 -4.46 -0.01", "Mo -1.70 -4.46 -0.01", "Mo 0.00 4.81 -0.10"], "next_states_found": [{"higher_by_eV": {"HSE06": 0.15}, "net_spin_μB": 4, "structure": "One Fe lies 0.39 Å sideways from a site of Mo, with 1 O at 1.97 Å, 5 Te at 2.73 (×2), 2.76 (×2) and 2.81 Å and 2 Mo at 3.08 Å. One O lies 0.94 Å inwards and 0.14 Å sideways from a site of Te, with 1 Fe at 1.97 Å and 2 Mo at 2.02 Å. The two sites are 2.71 Å apart. Of the host's atoms, these have drawn together: Mo–Mo from 3.51 to 3.16 Å. The Fe and the O are 1.97 Å apart. Its moments are opposed (a broken-symmetry state), so this isn't a true gap between multiplets."}, {"higher_by_eV": {"HSE06": 0.32}, "net_spin_μB": 6, "structure": "One Fe lies 0.39 Å sideways from a site of Mo, with 1 O at 1.99 Å, 5 Te at 2.71 (×2), 2.77, 2.79 and 2.84 Å and 3 Mo at 3.02, 3.23 and 3.42 Å. One O lies 0.96 Å inwards and 0.16 Å sideways from a site of Te, with 1 Fe at 1.99 Å and 2 Mo at 2.01 and 2.04 Å. The two sites are 2.71 Å apart. Of the host's atoms, these have drawn together: Mo–Mo from 3.51 to 3.15 Å. The Fe and the O are 2.00 Å apart. Its moments are opposed (a broken-symmetry state), so this isn't a true gap between multiplets."}]}, {"charge": -1, "method": "HSE06", "net_spin_μB": 3, "structure": "One Fe lies 0.43 Å sideways from a site of Mo, with 1 O at 1.96 Å, 5 Te at 2.73 (×2), 2.75 (×2) and 2.79 Å and 2 Mo at 3.04 and 3.13 Å. One O lies 0.94 Å inwards and 0.16 Å sideways from a site of Te, with 1 Fe at 1.96 Å and 2 Mo at 2.02 and 2.04 Å. The two sites are 2.71 Å apart. Of the host's atoms, these have drawn together: Mo–Mo from 3.51 to 3.14 Å. The Fe and the O are 1.96 Å apart.", "largest_moments_μB": ["Fe 3.40", "Mo 0.65", "Mo -0.59", "Mo 0.59", "Mo -0.59", "Mo -0.51", "Te 0.17"], "Bader_charges_e": ["Fe +0.90", "O -1.17"], "one_electron_levels_in_the_gap_eV": {"HSE06": ["0.04: up, filled, 53% on Te, 40% on Mo, 5% on Fe", "0.17: up, filled, 57% on Mo, 40% on Te", "0.32: up, filled, 62% on Mo, 32% on Te", "1.15: up, empty, 78% on Te, 15% on Mo, 7% on Fe", "1.18: up, empty, 53% on Mo, 42% on Te", "0.08: down, filled, 62% on Mo, 26% on Te, 9% on Fe", "0.13: down, filled, 68% on Mo, 29% on Te"], "r²SCAN+rVV10 with spin–orbit coupling": ["0.02: filled", "0.07: filled", "0.10: filled", "0.18: filled", "0.36: filled", "0.76: empty", "0.88: empty"]}, "charge_correction_eV": 0.65, "nearest_atoms": ["Fe -0.03 -0.88 -0.11", "O 0.03 0.88 0.74", "Mo -1.53 1.76 -0.18", "Mo 1.61 1.79 -0.18", "Te 1.64 -2.23 1.62", "Te -1.61 -2.28 1.65", "Te 1.67 -2.30 -1.71", "Te -1.64 -2.35 -1.75", "Te 0.04 0.89 -2.27", "Te -3.30 0.75 1.67", "Te 3.37 0.76 1.67", "Te -1.67 3.71 1.70", "Te 1.73 3.72 1.70", "Mo -3.47 -1.33 -0.05", "Mo 3.60 -1.32 -0.05", "Mo 1.79 -4.45 -0.01", "Mo -1.75 -4.46 -0.01", "Mo 0.03 4.80 -0.10", "Te -3.42 0.73 -1.83"], "next_states_found": [{"higher_by_eV": {"HSE06": 0.02}, "net_spin_μB": 5, "structure": "One Fe lies 0.43 Å sideways from a site of Mo, with 1 O at 1.95 Å, 5 Te at 2.75 (×3) and 2.78 (×2) Å and 2 Mo at 3.07 Å. One O lies 0.93 Å inwards and 0.15 Å sideways from a site of Te, with 1 Fe at 1.95 Å and 2 Mo at 2.03 Å. The two sites are 2.70 Å apart. Of the host's atoms, these have drawn together: Mo–Mo from 3.51 to 3.15 Å. The Fe and the O are 1.95 Å apart. Its moments are opposed (a broken-symmetry state), so this isn't a true gap between multiplets."}, {"higher_by_eV": {"HSE06": 0.2}, "net_spin_μB": 1, "structure": "One Fe lies 0.45 Å sideways from a site of Mo, with 1 O at 1.99 Å, 5 Te at 2.71, 2.73, 2.77, 2.81 and 2.84 Å and 3 Mo at 3.03, 3.25 and 3.35 Å. One O lies 0.96 Å inwards and 0.19 Å sideways from a site of Te, with 1 Fe at 1.99 Å and 2 Mo at 2.00 and 2.02 Å. The two sites are 2.70 Å apart. Of the host's atoms, these have drawn together: Mo–Mo from 3.51 to 3.10 Å. The Fe and the O are 2.00 Å apart. Its moments are opposed (a broken-symmetry state), so this isn't a true gap between multiplets."}]}, {"charge": -2, "method": "HSE06", "net_spin_μB": 4, "structure": "One Fe lies 0.35 Å sideways from a site of Mo, with 1 O at 1.99 Å, 5 Te at 2.69, 2.71 (×2), 2.74 and 2.84 Å and 2 Mo at 3.14 and 3.17 Å. One O lies 0.97 Å inwards and 0.14 Å sideways from a site of Te, with 1 Fe at 1.99 Å and 2 Mo at 2.01 and 2.04 Å. The two sites are 2.71 Å apart. Of the host's atoms, these have drawn together: Mo–Mo from 3.51 to 3.13 Å. The Fe and the O are 1.99 Å apart.", "largest_moments_μB": ["Fe 3.48", "Mo 0.71", "Mo 0.67", "Mo 0.63", "Mo -0.60", "Mo -0.55", "Mo -0.54"], "Bader_charges_e": ["Fe +0.94", "O -1.18"], "one_electron_levels_in_the_gap_eV": {"HSE06": ["0.12: up, filled, 52% on Mo, 43% on Te", "0.22: up, filled, 51% on Te, 45% on Mo", "0.30: up, filled, 62% on Mo, 30% on Te, 5% on O", "0.58: up, filled, 56% on Mo, 39% on Te", "1.17: up, empty, 80% on Te, 12% on Mo, 8% on Fe", "0.19: down, filled, 62% on Mo, 30% on Te, 6% on Fe", "0.29: down, filled, 60% on Mo, 30% on Te, 8% on Fe"], "r²SCAN+rVV10 with spin–orbit coupling": ["0.00: filled", "0.17: filled", "0.21: filled", "0.29 (×2): filled", "0.42: filled", "0.57: filled", "0.93: empty"]}, "charge_correction_eV": 2.61, "nearest_atoms": ["Fe 0.00 -0.91 -0.10", "O 0.00 0.91 0.71", "Mo 1.56 1.82 -0.18", "Mo -1.58 1.84 -0.18", "Te -1.65 -2.22 1.62", "Te 1.70 -2.21 1.62", "Te 1.71 -2.28 -1.70", "Te -1.66 -2.29 -1.71", "Te -0.01 0.92 -2.27", "Te 3.35 0.80 1.66", "Te -3.33 0.81 1.67", "Te 1.71 3.76 1.70", "Te -1.69 3.78 1.70", "Mo -3.57 -1.26 -0.06", "Mo 3.65 -1.28 -0.05", "Mo -1.82 -4.41 0.00", "Mo 1.86 -4.42 -0.01", "Mo 0.01 4.87 -0.09"], "next_states_found": [{"higher_by_eV": {"HSE06": 0.04}, "net_spin_μB": 6, "structure": "One Fe lies 0.40 Å sideways from a site of Mo, with 1 O at 1.95 Å, 5 Te at 2.79 and 2.82 (×4) Å and 2 Mo at 3.10 Å. One O lies 0.95 Å inwards and 0.13 Å sideways from a site of Te, with 1 Fe at 1.95 Å and 2 Mo at 2.04 Å. The two sites are 2.71 Å apart. Of the host's atoms, these have drawn together: Mo–Mo from 3.51 to 3.15 Å. The Fe and the O are 1.95 Å apart. Its moments are opposed (a broken-symmetry state), so this isn't a true gap between multiplets."}, {"higher_by_eV": {"HSE06": 0.13}, "net_spin_μB": 2, "structure": "One Fe lies 0.41 Å sideways from a site of Mo, with 1 O at 2.01 Å, 5 Te at 2.73 (×2), 2.78 and 2.83 (×2) Å and 2 Mo at 3.09 and 3.20 Å. One O lies 0.96 Å inwards and 0.20 Å sideways from a site of Te, with 1 Fe at 2.01 Å and 2 Mo at 2.01 Å. The two sites are 2.71 Å apart. Of the host's atoms, these have drawn together: Mo–Mo from 3.51 to 3.11 Å. The Fe and the O are 2.00 Å apart. Its moments are opposed (a broken-symmetry state), so this isn't a true gap between multiplets."}]}], "lowest_neutral_shapes_of_the_search": [{"method": "r²SCAN+rVV10, roughly, in the small cell", "above_the_lowest_eV": 0.0, "net_spin_μB": 2, "structure": "One Fe lies 0.34 Å sideways from a site of Mo, with 1 O at 2.02 Å, 5 Te at 2.69 (×2) and 2.71 (×3) Å and 2 Mo at 3.07 and 3.19 Å. One O lies 0.91 Å inwards and 0.09 Å sideways from a site of Te, with 2 Mo at 2.01 and 2.06 Å and 1 Fe at 2.02 Å. The two sites are 2.71 Å apart. Of the host's atoms, these have drawn together: Mo–Mo from 3.54 to 3.18 Å. The Fe and the O are 2.01 Å apart."}, {"method": "r²SCAN+rVV10, roughly, in the small cell", "above_the_lowest_eV": 1.75, "net_spin_μB": 2, "structure": "One Fe lies 0.27 Å along the normal and 0.79 Å sideways from a site of Mo, with 5 Te at 2.45 and 2.55 (×4) Å and 2 Mo at 3.00 and 3.04 Å. One O lies 0.95 Å inwards and 0.50 Å sideways from a site of Te, with 1 Te at 2.07 Å and 2 Mo at 2.13 Å. The two sites are 2.72 Å apart. The Fe and the O are 3.54 Å apart."}, {"method": "r²SCAN+rVV10, roughly, in the small cell", "above_the_lowest_eV": 1.99, "net_spin_μB": 2, "structure": "One Mo lies in the sheet's middle plane, in a hollow, with 2 Mo at 2.62 Å and 6 Te at 2.67 (×3), 2.69 and 2.88 (×2) Å. One Fe lies 0.09 Å along the normal and 0.39 Å sideways from a site of Mo, with 1 O at 1.91 Å, 5 Te at 2.59, 2.65 (×2), 2.72 and 2.76 Å and 2 Mo at 2.93 and 3.36 Å. One O lies 0.94 Å inwards and 0.37 Å sideways from a site of Te, with 1 Mo at 1.85 Å and 1 Fe at 1.91 Å. A site of Mo is empty, and around it Te–Te is 3.58, 3.65, 3.75 and 3.79 (×3) Å, against 3.54 and 3.59 Å in the perfect sheet. Of the host's atoms, these have drawn together: Mo–Mo from 3.54 to 3.16 Å. The Fe and the O are 1.91 Å apart."}], "run_times": ["r²SCAN+rVV10 single point in our DFT code (36 atoms): 14 s on 4 vCPUs (AMD EPYC).", "r²SCAN+rVV10 rough relaxations of the search, up to eight in turn, in our DFT code, 22 runs (36 atoms): 143 to 2,319 s each on 4 vCPUs (AMD EPYC 9755).", "relaxations with a learned potential, and not DFT (36 atoms): 3 s on one shared H100.", "r²SCAN+rVV10 single point in our DFT code, 6 runs (108 atoms): 46 to 456 s each on 16 vCPUs (AMD EPYC, AMD EPYC 9755, Intel Xeon 6975P-C).", "r²SCAN+rVV10 relaxation in our DFT code, 13 runs (108 atoms): 342 to 1,142 s each on 16 vCPUs (AMD EPYC 9755, Intel Xeon 6975P-C).", "HSE06 single point in our DFT code (108 atoms): 408 s on 16 vCPUs (AMD EPYC).", "HSE06 relaxation in our DFT code, 12 runs (108 atoms): 35 to 146 s each on one H100.", "HSE06 search for a lower electronic state in our DFT code, 4 runs (108 atoms): 127 to 394 s each on one H100.", "r²SCAN+rVV10 search for a lower electronic state in our DFT code, 4 runs (108 atoms): 693 to 1,477 s each on 16 vCPUs (AMD EPYC 9755, Intel Xeon 6975P-C).", "screened hybrid single point in our DFT code (108 atoms): 43 s on one H200.", "screened hybrid single point with a search for a lower electronic state in our DFT code, 4 runs (108 atoms): 170 to 259 s each on one H100.", "rev-vdW-DF2 single point in our DFT code (108 atoms): 52 s on 16 vCPUs (AMD EPYC).", "rev-vdW-DF2 relaxation with a search for a lower electronic state in our DFT code, 4 runs (108 atoms): 616 to 782 s each on 16 vCPUs (AMD EPYC 9755, Intel Xeon 6975P-C).", "r²SCAN+rVV10 spin–orbit single point in our DFT code (108 atoms): 17 s on one H100.", "r²SCAN+rVV10 spin–orbit single point with a search for a lower electronic state in our DFT code, 4 runs (108 atoms): 66 to 108 s each on one H100.", "r²SCAN+rVV10 single point in our DFT code (243 atoms): 19 s on one H200.", "r²SCAN+rVV10 relaxation in our DFT code, 4 runs (243 atoms): 45 to 66 s each on one H100."]}